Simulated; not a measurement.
{"formula": "ScFeCoSi2", "space_group": "I-4m2", "property": "Bader charges", "method": {"name": "r²SCAN, with Bader's analysis of the density", "program": "our DFT code", "known_error": "In our tests on over 100 crystals, our DFT code's and VASP's mean charges of an element differed by 0.01 e in the median, and by about 0.3 e at most, in perchlorates, where our DFT code's match a calculation with all the electrons."}, "notes": ["A Bader charge is not an oxidation state: in a salt it's usually smaller, and in an alloy it also counts how the atoms share the space.", "Our own script averages the atoms' charges, and gives any maximum of the density on a bond between two like atoms of a non-metal or metalloid to those atoms.", "Electrons between the atoms, as in an electride, count as an atom's unless the density has a maximum there.", "The remaining notes are on the crystal's structure and ground state.", "r²SCAN puts the magnetic metals Cr, Fe and Co too low in energy beside many of their compounds, so one that has been made can seem unstable, most of all where that element is among its competing phases."], "values": {"mean_charges_e": {"Sc": 1.65, "Fe": -0.64, "Co": -0.79, "Si": -0.11}, "mean_basin_volumes_Å3": {"Sc": 10.8, "Fe": 13.7, "Co": 13.9, "Si": 14.6}}, "structure": {"cell": {"a": 3.813, "c": 9.321}, "sites": [["Sc", "2a", 0, 0, 0], ["Fe", "2c", 0, 0.5, 0.25], ["Co", "2d", 0, 0.5, 0.75], ["Si", "4e", 0, 0, 0.3713]], "relaxed_in": "r²SCAN", "starting_structure": "a calculated one from the Alexandria database"}, "ground_state": {"method": "r²SCAN", "program": "our DFT code", "energy_above_hull_meV_per_atom": 51, "magnetic_order": "none"}, "run_times": {"this_property": ["Our DFT code, r²SCAN single point with Bader charges (5 atoms, 1,600 k-points): 22 s on 4 vCPUs (AMD EPYC)."]}}